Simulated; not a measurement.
{"material": "amorphous Ti₀.₈Si₀.₂O₁.₇₁N₀.₁₉ on GaN", "family": "amorphous insulators on GaN and silicon carbide", "design": {"channel": "GaN", "host": "Ti", "guest": "Si", "share": 0.2, "nitrogen": 0.1}, "what": "one periodic stack of amorphous Ti₀.₈Si₀.₂O₁.₇₁N₀.₁₉ and GaN(0001), with two interfaces", "formula": "Ga120Ti31H18N128O75Si8", "method": "Quenched from the melt with the learned potential PET-MAD, and partly relaxed in r²SCAN with the channel's inner planes held. The barriers use this stack's line-up, HSE06 edges for the channel, and dielectric-dependent PBE0 edges for the vibrating glass. The channel is two mirrored halves, whose backs are capped with hydrogen and face each other across a gap.", "check_against_measurements": {"summary": "Barriers for holes were compared with 18 photoemission values from three groups, mostly of simple oxides on GaN. A change of insulator within one group's values was 0.63 eV off, against 1.03 eV for predicting no change, but among the metal oxides alone it was hardly better than predicting no change. Barriers for electrons failed the same check (1.6 eV off, no better than no change), and oxynitrides, the interface's own dipole and the other properties are unchecked.", "properties": {"barrier for holes": {"bar": "missed, with an error in a change of 0.63 eV, where 0.5 was allowed and predicting no change gives 1.03", "least_change_taken_as_resolved": "0.65 eV"}}, "failed": {"barrier for electrons": "an error in a change of 1.63 eV, against a bar of 0.50 and 1.60 for predicting no change"}}, "caveats": ["The hybrid's gaps of these glasses can miss those of real films by about 2 eV either way. Silica's is 9.9 eV against a measured 8.9 (Afanas'ev and Stesmans, 2000), and MgO's barriers on GaN are 2.3 eV for holes and 0.1 for electrons, against a measured 1.2 and 2.8 (Supardan and colleagues, 2019)."], "caution": "Some of these results are doubtful; see the notes after them.", "against_photoemission": "This very pair wasn't compared. In the check's TiO₂ on GaN, the insulator's conduction edge over the channel's valence edge is 0.53 eV above one group's measured value, and the barrier for holes is 0.34 eV above one group's measured value. Nitrogen moves the valence edge, and this design may miss by another amount.", "quench_ps": 14.1, "barriers_ev": {"electrons": 0.883, "holes": 0.625}, "r2scan_gap_at_one_k_point_ev": 2.221, "largest_force_left_ev_angstrom": 0.098, "structure_from_learned_potential": {"lattice_angstrom": [[9.567, 5.524, 0.0], [-9.567, 5.524, 0.0], [0.0, 0.0, 45.882]], "sites_fractional": [["Ga", 0.9926, 0.5034, 0.6129], ["Ga", 0.1606, 0.8345, 0.6149], ["Ga", 0.9909, 0.9979, 0.6111], ["Ga", 0.1588, 0.3346, 0.6088], ["Ga", 0.3246, 0.6649, 0.6118], ["Ga", 0.3326, 0.1756, 0.6104], ["Ga", 0.4955, 0.5033, 0.6105], ["Ga", 0.6585, 0.8345, 0.6098], ["Ga", 0.4987, 0.0045, 0.6122], ["Ga", 0.6627, 0.335, 0.6126], ["Ga", 0.8234, 0.6659, 0.6135], ["Ga", 0.8314, 0.1696, 0.608], ["N", 0.1609, 0.67, 0.5986], ["N", 0.3285, 0.0029, 0.5999], ["N", 0.1596, 0.1656, 0.5978], ["N", 0.3286, 0.5015, 0.5964], ["N", 0.4899, 0.8342, 0.5974], ["N", 0.5015, 0.3398, 0.5967], ["N", 0.662, 0.6693, 0.5969], ["N", 0.8265, 0.9986, 0.5963], ["N", 0.6621, 0.1695, 0.5975], ["N", 0.8272, 0.5014, 0.5978], ["N", 0.9946, 0.8308, 0.599], ["N", 0.9968, 0.3415, 0.596], ["Ga", 0.1655, 0.6669, 0.5557], ["Ga", 0.3322, 0.9993, 0.5559], ["Ga", 0.1656, 0.1663, 0.5548], ["Ga", 0.3335, 0.501, 0.5544], ["Ga", 0.4984, 0.8333, 0.5549], ["Ga", 0.5014, 0.3348, 0.5546], ["Ga", 0.6668, 0.6666, 0.5548], ["Ga", 0.8326, 0.9992, 0.5542], ["Ga", 0.6654, 0.1674, 0.5548], ["Ga", 0.8327, 0.5002, 0.5555], ["Ga", 0.9994, 0.832, 0.5559], ["Ga", 1.0, 0.3356, 0.5542], ["N", 0.0, 0.5, 0.541], ["N", 0.1667, 0.8333, 0.541], ["N", 0.0, 0.0, 0.541], ["N", 0.1667, 0.3333, 0.541], ["N", 0.3333, 0.6667, 0.541], ["N", 0.3333, 0.1667, 0.541], ["N", 0.5, 0.5, 0.541], ["N", 0.6667, 0.8333, 0.541], ["N", 0.5, 0.0, 0.541], ["N", 0.6667, 0.3333, 0.541], ["N", 0.8333, 0.6667, 0.541], ["N", 0.8333, 0.1667, 0.541], ["Ga", 0.0, 0.5, 0.4983], ["Ga", 0.1667, 0.8333, 0.4983], ["Ga", 0.0, 0.0, 0.4983], ["Ga", 0.1667, 0.3333, 0.4983], ["Ga", 0.3333, 0.6667, 0.4983], ["Ga", 0.3333, 0.1667, 0.4983], ["Ga", 0.5, 0.5, 0.4983], ["Ga", 0.6667, 0.8333, 0.4983], ["Ga", 0.5, 0.0, 0.4983], ["Ga", 0.6667, 0.3333, 0.4983], ["Ga", 0.8333, 0.6667, 0.4983], ["Ga", 0.8333, 0.1667, 0.4983], ["N", 0.1667, 0.6667, 0.4844], ["N", 0.3333, 1.0, 0.4844], ["N", 0.1667, 0.1667, 0.4844], ["N", 0.3333, 0.5, 0.4844], ["N", 0.5, 0.8333, 0.4844], ["N", 0.5, 0.3333, 0.4844], ["N", 0.6667, 0.6667, 0.4844], ["N", 0.8333, 1.0, 0.4844], ["N", 0.6667, 0.1667, 0.4844], ["N", 0.8333, 0.5, 0.4844], ["N", 0.0, 0.8333, 0.4844], ["N", 1.0, 0.3333, 0.4844], ["Ga", 0.1667, 0.6667, 0.4417], ["Ga", 0.3333, 1.0, 0.4417], ["Ga", 0.1667, 0.1667, 0.4417], ["Ga", 0.3333, 0.5, 0.4417], ["Ga", 0.5, 0.8333, 0.4417], ["Ga", 0.5, 0.3333, 0.4417], ["Ga", 0.6667, 0.6667, 0.4417], ["Ga", 0.8333, 1.0, 0.4417], ["Ga", 0.6667, 0.1667, 0.4417], ["Ga", 0.8333, 0.5, 0.4417], ["Ga", 0.0, 0.8333, 0.4417], ["Ga", 1.0, 0.3333, 0.4417], ["N", 0.0, 0.5, 0.4278], ["N", 0.1667, 0.8333, 0.4278], ["N", 0.0, 0.0, 0.4278], ["N", 0.1667, 0.3333, 0.4278], ["N", 0.3333, 0.6667, 0.4278], ["N", 0.3333, 0.1667, 0.4278], ["N", 0.5, 0.5, 0.4278], ["N", 0.6667, 0.8333, 0.4278], ["N", 0.5, 0.0, 0.4278], ["N", 0.6667, 0.3333, 0.4278], ["N", 0.8333, 0.6667, 0.4278], ["N", 0.8333, 0.1667, 0.4278], ["Ga", 0.0, 0.5, 0.3851], ["Ga", 0.1667, 0.8333, 0.3851], ["Ga", 0.0, 0.0, 0.3851], ["Ga", 0.1667, 0.3333, 0.3851], ["Ga", 0.3333, 0.6667, 0.3851], ["Ga", 0.3333, 0.1667, 0.3851], ["Ga", 0.5, 0.5, 0.3851], ["Ga", 0.6667, 0.8333, 0.3851], ["Ga", 0.5, 0.0, 0.3851], ["Ga", 0.6667, 0.3333, 0.3851], ["Ga", 0.8333, 0.6667, 0.3851], ["Ga", 0.8333, 0.1667, 0.3851], ["N", 0.1667, 0.6667, 0.3711], ["N", 0.3333, 1.0, 0.3711], ["N", 0.1667, 0.1667, 0.3711], ["N", 0.3333, 0.5, 0.3711], ["N", 0.5, 0.8333, 0.3711], ["N", 0.5, 0.3333, 0.3711], ["N", 0.6667, 0.6667, 0.3711], ["N", 0.8333, 1.0, 0.3711], ["N", 0.6667, 0.1667, 0.3711], ["N", 0.8333, 0.5, 0.3711], ["N", 0.0, 0.8333, 0.3711], ["N", 1.0, 0.3333, 0.3711], ["H", 0.3333, 1.0, 0.3489], ["H", 0.1667, 0.1667, 0.3489], ["H", 0.3333, 0.5, 0.3489], ["H", 0.5, 0.8333, 0.3489], ["H", 0.6667, 0.6667, 0.3489], ["H", 0.6667, 0.1667, 0.3489], ["H", 0.8333, 0.5, 0.3489], ["H", 0.0, 0.8333, 0.3489], ["H", 1.0, 0.3333, 0.3489], ["Ga", 0.9998, 0.4977, 0.9989], ["Ga", 0.1608, 0.8289, 0.9984], ["Ga", 0.0022, 0.0079, 0.9992], ["Ga", 0.1813, 0.3393, 0.9976], ["Ga", 0.3352, 0.6685, 0.0014], ["Ga", 0.3365, 0.1677, 0.0066], ["Ga", 0.5055, 0.5071, 0.0016], ["Ga", 0.6751, 0.8359, 0.0013], ["Ga", 0.5055, 0.0036, 0.9981], ["Ga", 0.6662, 0.3323, 0.9982], ["Ga", 0.8344, 0.6673, 0.0008], ["Ga", 0.837, 0.1684, 0.0007], ["N", 0.1648, 0.6661, 0.0135], ["N", 0.3317, 0.9961, 0.0125], ["N", 0.1729, 0.1724, 0.0148], ["N", 0.3379, 0.5027, 0.0153], ["N", 0.5052, 0.8372, 0.0131], ["N", 0.5025, 0.3371, 0.014], ["N", 0.6709, 0.6679, 0.0157], ["N", 0.8386, 0.0062, 0.0153], ["N", 0.6699, 0.1693, 0.014], ["N", 0.8339, 0.4974, 0.0136], ["N", 0.0004, 0.839, 0.013], ["N", 0.0102, 0.3361, 0.012], ["Ga", 0.1659, 0.666, 0.0563], ["Ga", 0.3329, 0.9975, 0.0566], ["Ga", 0.166, 0.1678, 0.0573], ["Ga", 0.3333, 0.4996, 0.057], ["Ga", 0.5012, 0.8342, 0.0561], ["Ga", 0.5023, 0.3355, 0.0572], ["Ga", 0.6674, 0.6671, 0.0574], ["Ga", 0.8342, 0.0011, 0.057], ["Ga", 0.6671, 0.167, 0.0562], ["Ga", 0.8335, 0.4993, 0.0562], ["Ga", 0.9999, 0.8345, 0.056], ["Ga", 0.0019, 0.3341, 0.0557], ["N", 0.0, 0.5, 0.0706], ["N", 0.1667, 0.8333, 0.0706], ["N", 0.0, 0.0, 0.0706], ["N", 0.1667, 0.3333, 0.0706], ["N", 0.3333, 0.6667, 0.0706], ["N", 0.3333, 0.1667, 0.0706], ["N", 0.5, 0.5, 0.0706], ["N", 0.6667, 0.8333, 0.0706], ["N", 0.5, 0.0, 0.0706], ["N", 0.6667, 0.3333, 0.0706], ["N", 0.8333, 0.6667, 0.0706], ["N", 0.8333, 0.1667, 0.0706], ["Ga", 0.0, 0.5, 0.1132], ["Ga", 0.1667, 0.8333, 0.1132], ["Ga", 0.0, 0.0, 0.1132], ["Ga", 0.1667, 0.3333, 0.1132], ["Ga", 0.3333, 0.6667, 0.1132], ["Ga", 0.3333, 0.1667, 0.1132], ["Ga", 0.5, 0.5, 0.1132], ["Ga", 0.6667, 0.8333, 0.1132], ["Ga", 0.5, 0.0, 0.1132], ["Ga", 0.6667, 0.3333, 0.1132], ["Ga", 0.8333, 0.6667, 0.1132], ["Ga", 0.8333, 0.1667, 0.1132], ["N", 0.1667, 0.6667, 0.1272], ["N", 0.3333, 1.0, 0.1272], ["N", 0.1667, 0.1667, 0.1272], ["N", 0.3333, 0.5, 0.1272], ["N", 0.5, 0.8333, 0.1272], ["N", 0.5, 0.3333, 0.1272], ["N", 0.6667, 0.6667, 0.1272], ["N", 0.8333, 1.0, 0.1272], ["N", 0.6667, 0.1667, 0.1272], ["N", 0.8333, 0.5, 0.1272], ["N", 0.0, 0.8333, 0.1272], ["N", 1.0, 0.3333, 0.1272], ["Ga", 0.1667, 0.6667, 0.1698], ["Ga", 0.3333, 1.0, 0.1698], ["Ga", 0.1667, 0.1667, 0.1698], ["Ga", 0.3333, 0.5, 0.1698], ["Ga", 0.5, 0.8333, 0.1698], ["Ga", 0.5, 0.3333, 0.1698], ["Ga", 0.6667, 0.6667, 0.1698], ["Ga", 0.8333, 1.0, 0.1698], ["Ga", 0.6667, 0.1667, 0.1698], ["Ga", 0.8333, 0.5, 0.1698], ["Ga", 0.0, 0.8333, 0.1698], ["Ga", 1.0, 0.3333, 0.1698], ["N", 0.0, 0.5, 0.1838], ["N", 0.1667, 0.8333, 0.1838], ["N", 0.0, 0.0, 0.1838], ["N", 0.1667, 0.3333, 0.1838], ["N", 0.3333, 0.6667, 0.1838], ["N", 0.3333, 0.1667, 0.1838], ["N", 0.5, 0.5, 0.1838], ["N", 0.6667, 0.8333, 0.1838], ["N", 0.5, 0.0, 0.1838], ["N", 0.6667, 0.3333, 0.1838], ["N", 0.8333, 0.6667, 0.1838], ["N", 0.8333, 0.1667, 0.1838], ["Ga", 0.0, 0.5, 0.2264], ["Ga", 0.1667, 0.8333, 0.2264], ["Ga", 0.0, 0.0, 0.2264], ["Ga", 0.1667, 0.3333, 0.2264], ["Ga", 0.3333, 0.6667, 0.2264], ["Ga", 0.3333, 0.1667, 0.2264], ["Ga", 0.5, 0.5, 0.2264], ["Ga", 0.6667, 0.8333, 0.2264], ["Ga", 0.5, 0.0, 0.2264], ["Ga", 0.6667, 0.3333, 0.2264], ["Ga", 0.8333, 0.6667, 0.2264], ["Ga", 0.8333, 0.1667, 0.2264], ["N", 0.1667, 0.6667, 0.2404], ["N", 0.3333, 1.0, 0.2404], ["N", 0.1667, 0.1667, 0.2404], ["N", 0.3333, 0.5, 0.2404], ["N", 0.5, 0.8333, 0.2404], ["N", 0.5, 0.3333, 0.2404], ["N", 0.6667, 0.6667, 0.2404], ["N", 0.8333, 1.0, 0.2404], ["N", 0.6667, 0.1667, 0.2404], ["N", 0.8333, 0.5, 0.2404], ["N", 0.0, 0.8333, 0.2404], ["N", 1.0, 0.3333, 0.2404], ["H", 0.3333, 1.0, 0.2626], ["H", 0.1667, 0.1667, 0.2626], ["H", 0.3333, 0.5, 0.2626], ["H", 0.5, 0.8333, 0.2626], ["H", 0.6667, 0.6667, 0.2626], ["H", 0.6667, 0.1667, 0.2626], ["H", 0.8333, 0.5, 0.2626], ["H", 0.0, 0.8333, 0.2626], ["H", 1.0, 0.3333, 0.2626], ["O", 0.934, 0.0562, 0.911], ["O", 0.0895, 0.6889, 0.713], ["Ti", 0.5246, 0.7819, 0.8998], ["O", 0.7894, 0.429, 0.8681], ["N", 0.7722, 0.6236, 0.6539], ["Ti", 0.6422, 0.7544, 0.8287], ["Ti", 0.2114, 0.4258, 0.7288], ["O", 0.3824, 0.8233, 0.9001], ["O", 0.9622, 0.9675, 0.6504], ["O", 0.6055, 0.5489, 0.7051], ["Ti", 0.6918, 0.6384, 0.9352], ["N", 0.8831, 0.7373, 0.7524], ["O", 0.6359, 0.9673, 0.9168], ["O", 0.7473, 0.8455, 0.965], ["Ti", 0.9605, 0.9861, 0.6879], ["Ti", 0.8258, 0.3355, 0.8394], ["Si", 0.3425, 0.332, 0.825], ["Ti", 0.4086, 0.6586, 0.7699], ["O", 0.3245, 0.64, 0.9626], ["O", 0.8754, 0.1858, 0.646], ["N", 0.9705, 0.5188, 0.6547], ["O", 0.7755, 0.2777, 0.9184], ["N", 0.7642, 0.9205, 0.8079], ["O", 0.0487, 0.0863, 0.963], ["O", 0.6078, 0.982, 0.7002], ["O", 0.9856, 0.1578, 0.6969], ["Ti", 0.4762, 0.8278, 0.6714], ["O", 0.4217, 0.1193, 0.6921], ["Ti", 0.7799, 0.9624, 0.9325], ["O", 0.4538, 0.8301, 0.7501], ["O", 0.9029, 0.6083, 0.808], ["O", 0.503, 0.4152, 0.8133], ["Ti", 0.0672, 0.8727, 0.751], ["O", 0.7721, 0.8437, 0.6973], ["Ti", 0.2199, 0.9394, 0.6922], ["O", 0.6192, 0.8072, 0.6493], ["O", 0.2903, 0.4417, 0.8354], ["O", 0.7028, 0.6216, 0.848], ["O", 0.5265, 0.0081, 0.6525], ["O", 0.2212, 0.5848, 0.7957], ["O", 0.313, 0.4138, 0.6945], ["Ti", 0.7933, 0.8352, 0.7721], ["O", 0.7895, 0.1547, 0.8379], ["Ti", 0.59, 0.1698, 0.9335], ["Si", 0.3128, 0.493, 0.6632], ["Ti", 0.9885, 0.6451, 0.9364], ["O", 0.6011, 0.7058, 0.752], ["O", 0.1345, 0.7522, 0.7691], ["O", 0.2347, 0.9357, 0.8737], ["O", 0.2394, 0.5939, 0.7425], ["Ti", 0.2315, 0.7685, 0.8798], ["O", 0.2534, 0.3721, 0.9581], ["O", 0.576, 0.7879, 0.8629], ["Ti", 0.1334, 0.6343, 0.6781], ["Ti", 0.8493, 0.5563, 0.7398], ["O", 0.3254, 0.8245, 0.6955], ["O", 0.0441, 0.3258, 0.9234], ["O", 0.4154, 0.2961, 0.7284], ["Ti", 0.0942, 0.1863, 0.9295], ["O", 0.2225, 0.1679, 0.9087], ["O", 0.04, 0.8918, 0.7092], ["O", 0.6126, 0.4987, 0.9085], ["O", 0.8679, 0.6755, 0.9095], ["Ti", 0.2641, 0.7789, 0.7373], ["Ti", 0.3521, 0.2507, 0.6848], ["Si", 0.0976, 0.1757, 0.7798], ["Ti", 0.6744, 0.2593, 0.7722], ["O", 0.9199, 0.4615, 0.7618], ["O", 0.8057, 0.2594, 0.6935], ["N", 0.4669, 0.6861, 0.8095], ["O", 0.5185, 0.5546, 0.9615], ["O", 0.3752, 0.2475, 0.6475], ["O", 0.2416, 0.2371, 0.798], ["O", 0.7023, 0.6748, 0.7963], ["Ti", 0.0268, 0.5672, 0.7929], ["O", 0.6808, 0.3389, 0.6546], ["O", 0.9906, 0.4369, 0.8234], ["O", 0.8412, 0.1715, 0.9603], ["O", 0.0915, 0.654, 0.9053], ["O", 0.3355, 0.2319, 0.8515], ["O", 0.1863, 0.0993, 0.6858], ["Ti", 0.6957, 0.5155, 0.8082], ["O", 0.0444, 0.0094, 0.7708], ["O", 0.4734, 0.1601, 0.9039], ["O", 0.7383, 0.1431, 0.7824], ["N", 0.2693, 0.9601, 0.7349], ["Si", 0.8134, 0.0934, 0.8072], ["O", 0.7082, 0.3387, 0.8108], ["Ti", 0.5432, 0.4912, 0.7408], ["O", 0.9802, 0.1771, 0.7999], ["Si", 0.3048, 0.5921, 0.826], ["O", 0.1696, 0.3619, 0.649], ["O", 0.2573, 0.6658, 0.8505], ["O", 0.9589, 0.4659, 0.9571], ["Si", 0.9074, 0.3126, 0.9385], ["O", 0.112, 0.4623, 0.6971], ["O", 0.1168, 0.2702, 0.7507], ["Ti", 0.6552, 0.6801, 0.6746], ["Ti", 0.4311, 0.1425, 0.738], ["O", 0.4141, 0.5937, 0.9145], ["O", 0.507, 0.025, 0.9592], ["O", 0.4878, 0.1623, 0.7761], ["Ti", 0.7476, 0.5573, 0.8808], ["O", 0.3747, 0.4827, 0.7546], ["O", 0.6982, 0.7813, 0.9132], ["O", 0.8176, 0.6279, 0.9613], ["O", 0.615, 0.3019, 0.9601], ["Si", 0.3674, 0.536, 0.9472], ["Ti", 0.6309, 0.8608, 0.7257], ["Ti", 0.9679, 0.2873, 0.6762], ["O", 0.5059, 0.7176, 0.6977], ["Si", 0.8079, 0.4956, 0.6666], ["O", 0.4673, 0.5241, 0.6508], ["Ti", 0.3183, 0.1224, 0.8833], ["Ti", 0.6257, 0.1502, 0.6878], ["N", 0.3071, 0.6448, 0.6551], ["O", 0.6152, 0.1957, 0.7294], ["O", 0.7843, 0.9623, 0.7473], ["O", 0.8129, 0.4993, 0.702], ["O", 0.165, 0.8279, 0.6566], ["O", 0.1076, 0.7769, 0.96], ["N", 0.6745, 0.4575, 0.7611]]}, "structure_after_r2scan": {"lattice_angstrom": [[9.567, 5.524, 0.0], [-9.567, 5.524, 0.0], [0.0, 0.0, 45.882]], "sites_fractional": [["Ga", 0.9952, 0.4997, 0.6122], ["Ga", 0.1643, 0.8303, 0.6147], ["Ga", 0.9928, 0.9936, 0.6114], ["Ga", 0.1607, 0.33, 0.6088], ["Ga", 0.3268, 0.6593, 0.6121], ["Ga", 0.3349, 0.1716, 0.6104], ["Ga", 0.4985, 0.4994, 0.61], ["Ga", 0.6616, 0.8299, 0.6102], ["Ga", 0.5021, 0.0002, 0.6127], ["Ga", 0.6655, 0.3317, 0.6124], ["Ga", 0.827, 0.6618, 0.6134], ["Ga", 0.8344, 0.1659, 0.6081], ["N", 0.1645, 0.6663, 0.5984], ["N", 0.3323, 0.9997, 0.5999], ["N", 0.1616, 0.1614, 0.5978], ["N", 0.3309, 0.4973, 0.5963], ["N", 0.4928, 0.8299, 0.5978], ["N", 0.5037, 0.336, 0.5966], ["N", 0.665, 0.6655, 0.5969], ["N", 0.8286, 0.9943, 0.5964], ["N", 0.665, 0.1658, 0.5977], ["N", 0.8296, 0.4979, 0.5973], ["N", 0.9981, 0.8274, 0.5988], ["N", 0.9995, 0.3378, 0.5958], ["Ga", 0.1662, 0.6667, 0.5557], ["Ga", 0.3328, 0.999, 0.556], ["Ga", 0.1657, 0.1656, 0.5549], ["Ga", 0.3335, 0.5005, 0.5544], ["Ga", 0.4986, 0.8327, 0.5552], ["Ga", 0.5016, 0.3345, 0.5546], ["Ga", 0.6673, 0.6665, 0.5549], ["Ga", 0.8328, 0.9987, 0.5544], ["Ga", 0.6659, 0.1669, 0.555], ["Ga", 0.8329, 0.4999, 0.5553], ["Ga", 0.9997, 0.8315, 0.5559], ["Ga", 0.0003, 0.3353, 0.5541], ["N", 0.0, 0.5, 0.541], ["N", 0.1667, 0.8333, 0.541], ["N", 0.0, 0.0, 0.541], ["N", 0.1667, 0.3333, 0.541], ["N", 0.3333, 0.6667, 0.541], ["N", 0.3333, 0.1667, 0.541], ["N", 0.5, 0.5, 0.541], ["N", 0.6667, 0.8333, 0.541], ["N", 0.5, 0.0, 0.541], ["N", 0.6667, 0.3333, 0.541], ["N", 0.8333, 0.6667, 0.541], ["N", 0.8333, 0.1667, 0.541], ["Ga", 0.0, 0.5, 0.4983], ["Ga", 0.1667, 0.8333, 0.4983], ["Ga", 0.0, 0.0, 0.4983], ["Ga", 0.1667, 0.3333, 0.4983], ["Ga", 0.3333, 0.6667, 0.4983], ["Ga", 0.3333, 0.1667, 0.4983], ["Ga", 0.5, 0.5, 0.4983], ["Ga", 0.6667, 0.8333, 0.4983], ["Ga", 0.5, 0.0, 0.4983], ["Ga", 0.6667, 0.3333, 0.4983], ["Ga", 0.8333, 0.6667, 0.4983], ["Ga", 0.8333, 0.1667, 0.4983], ["N", 0.1667, 0.6667, 0.4844], ["N", 0.3333, 1.0, 0.4844], ["N", 0.1667, 0.1667, 0.4844], ["N", 0.3333, 0.5, 0.4844], ["N", 0.5, 0.8333, 0.4844], ["N", 0.5, 0.3333, 0.4844], ["N", 0.6667, 0.6667, 0.4844], ["N", 0.8333, 1.0, 0.4844], ["N", 0.6667, 0.1667, 0.4844], ["N", 0.8333, 0.5, 0.4844], ["N", 0.0, 0.8333, 0.4844], ["N", 1.0, 0.3333, 0.4844], ["Ga", 0.1667, 0.6667, 0.4417], ["Ga", 0.3333, 1.0, 0.4417], ["Ga", 0.1667, 0.1667, 0.4417], ["Ga", 0.3333, 0.5, 0.4417], ["Ga", 0.5, 0.8333, 0.4417], ["Ga", 0.5, 0.3333, 0.4417], ["Ga", 0.6667, 0.6667, 0.4417], ["Ga", 0.8333, 1.0, 0.4417], ["Ga", 0.6667, 0.1667, 0.4417], ["Ga", 0.8333, 0.5, 0.4417], ["Ga", 0.0, 0.8333, 0.4417], ["Ga", 1.0, 0.3333, 0.4417], ["N", 0.0, 0.5, 0.4278], ["N", 0.1667, 0.8333, 0.4278], ["N", 0.0, 0.0, 0.4278], ["N", 0.1667, 0.3333, 0.4278], ["N", 0.3333, 0.6667, 0.4278], ["N", 0.3333, 0.1667, 0.4278], ["N", 0.5, 0.5, 0.4278], ["N", 0.6667, 0.8333, 0.4278], ["N", 0.5, 0.0, 0.4278], ["N", 0.6667, 0.3333, 0.4278], ["N", 0.8333, 0.6667, 0.4278], ["N", 0.8333, 0.1667, 0.4278], ["Ga", 0.0, 0.5, 0.3851], ["Ga", 0.1667, 0.8333, 0.3851], ["Ga", 0.0, 0.0, 0.3851], ["Ga", 0.1667, 0.3333, 0.3851], ["Ga", 0.3333, 0.6667, 0.3851], ["Ga", 0.3333, 0.1667, 0.3851], ["Ga", 0.5, 0.5, 0.3851], ["Ga", 0.6667, 0.8333, 0.3851], ["Ga", 0.5, 0.0, 0.3851], ["Ga", 0.6667, 0.3333, 0.3851], ["Ga", 0.8333, 0.6667, 0.3851], ["Ga", 0.8333, 0.1667, 0.3851], ["N", 0.1667, 0.6667, 0.3711], ["N", 0.3333, 1.0, 0.3711], ["N", 0.1667, 0.1667, 0.3711], ["N", 0.3333, 0.5, 0.3711], ["N", 0.5, 0.8333, 0.3711], ["N", 0.5, 0.3333, 0.3711], ["N", 0.6667, 0.6667, 0.3711], ["N", 0.8333, 1.0, 0.3711], ["N", 0.6667, 0.1667, 0.3711], ["N", 0.8333, 0.5, 0.3711], ["N", 0.0, 0.8333, 0.3711], ["N", 1.0, 0.3333, 0.3711], ["H", 0.3333, 1.0, 0.3489], ["H", 0.1667, 0.1667, 0.3489], ["H", 0.3333, 0.5, 0.3489], ["H", 0.5, 0.8333, 0.3489], ["H", 0.6667, 0.6667, 0.3489], ["H", 0.6667, 0.1667, 0.3489], ["H", 0.8333, 0.5, 0.3489], ["H", 0.0, 0.8333, 0.3489], ["H", 1.0, 0.3333, 0.3489], ["Ga", 0.9996, 0.4949, 0.9993], ["Ga", 0.1596, 0.8266, 0.998], ["Ga", 0.995, 0.0013, 0.9975], ["Ga", 0.1758, 0.3366, 0.9992], ["Ga", 0.3374, 0.6681, 0.0002], ["Ga", 0.3292, 0.1643, 0.0058], ["Ga", 0.5011, 0.5017, 0.0021], ["Ga", 0.6774, 0.8376, 0.0017], ["Ga", 0.5068, 0.0098, 0.9969], ["Ga", 0.6661, 0.3368, 0.999], ["Ga", 0.8343, 0.6684, 0.0001], ["Ga", 0.8374, 0.1692, 0.0023], ["N", 0.1669, 0.6645, 0.013], ["N", 0.3308, 0.9953, 0.0119], ["N", 0.1666, 0.1688, 0.015], ["N", 0.337, 0.5026, 0.0156], ["N", 0.5065, 0.8413, 0.0118], ["N", 0.4982, 0.332, 0.0144], ["N", 0.6678, 0.6647, 0.0152], ["N", 0.8386, 0.0066, 0.0163], ["N", 0.6695, 0.1728, 0.0138], ["N", 0.8356, 0.499, 0.0138], ["N", 0.0, 0.8367, 0.013], ["N", 0.0091, 0.3371, 0.014], ["Ga", 0.1662, 0.6658, 0.0559], ["Ga", 0.3328, 0.9974, 0.0562], ["Ga", 0.1648, 0.1671, 0.057], ["Ga", 0.3332, 0.4998, 0.0571], ["Ga", 0.5013, 0.835, 0.0556], ["Ga", 0.501, 0.3342, 0.0573], ["Ga", 0.6673, 0.6665, 0.0571], ["Ga", 0.835, 0.0012, 0.0574], ["Ga", 0.667, 0.1676, 0.0562], ["Ga", 0.8339, 0.4998, 0.0562], ["Ga", 0.9999, 0.8344, 0.0557], ["Ga", 0.002, 0.3345, 0.0564], ["N", 0.0, 0.5, 0.0706], ["N", 0.1667, 0.8333, 0.0706], ["N", 0.0, 0.0, 0.0706], ["N", 0.1667, 0.3333, 0.0706], ["N", 0.3333, 0.6667, 0.0706], ["N", 0.3333, 0.1667, 0.0706], ["N", 0.5, 0.5, 0.0706], ["N", 0.6667, 0.8333, 0.0706], ["N", 0.5, 0.0, 0.0706], ["N", 0.6667, 0.3333, 0.0706], ["N", 0.8333, 0.6667, 0.0706], ["N", 0.8333, 0.1667, 0.0706], ["Ga", 0.0, 0.5, 0.1132], ["Ga", 0.1667, 0.8333, 0.1132], ["Ga", 0.0, 0.0, 0.1132], ["Ga", 0.1667, 0.3333, 0.1132], ["Ga", 0.3333, 0.6667, 0.1132], ["Ga", 0.3333, 0.1667, 0.1132], ["Ga", 0.5, 0.5, 0.1132], ["Ga", 0.6667, 0.8333, 0.1132], ["Ga", 0.5, 0.0, 0.1132], ["Ga", 0.6667, 0.3333, 0.1132], ["Ga", 0.8333, 0.6667, 0.1132], ["Ga", 0.8333, 0.1667, 0.1132], ["N", 0.1667, 0.6667, 0.1272], ["N", 0.3333, 1.0, 0.1272], ["N", 0.1667, 0.1667, 0.1272], ["N", 0.3333, 0.5, 0.1272], ["N", 0.5, 0.8333, 0.1272], ["N", 0.5, 0.3333, 0.1272], ["N", 0.6667, 0.6667, 0.1272], ["N", 0.8333, 1.0, 0.1272], ["N", 0.6667, 0.1667, 0.1272], ["N", 0.8333, 0.5, 0.1272], ["N", 0.0, 0.8333, 0.1272], ["N", 1.0, 0.3333, 0.1272], ["Ga", 0.1667, 0.6667, 0.1698], ["Ga", 0.3333, 1.0, 0.1698], ["Ga", 0.1667, 0.1667, 0.1698], ["Ga", 0.3333, 0.5, 0.1698], ["Ga", 0.5, 0.8333, 0.1698], ["Ga", 0.5, 0.3333, 0.1698], ["Ga", 0.6667, 0.6667, 0.1698], ["Ga", 0.8333, 1.0, 0.1698], ["Ga", 0.6667, 0.1667, 0.1698], ["Ga", 0.8333, 0.5, 0.1698], ["Ga", 0.0, 0.8333, 0.1698], ["Ga", 1.0, 0.3333, 0.1698], ["N", 0.0, 0.5, 0.1838], ["N", 0.1667, 0.8333, 0.1838], ["N", 0.0, 0.0, 0.1838], ["N", 0.1667, 0.3333, 0.1838], ["N", 0.3333, 0.6667, 0.1838], ["N", 0.3333, 0.1667, 0.1838], ["N", 0.5, 0.5, 0.1838], ["N", 0.6667, 0.8333, 0.1838], ["N", 0.5, 0.0, 0.1838], ["N", 0.6667, 0.3333, 0.1838], ["N", 0.8333, 0.6667, 0.1838], ["N", 0.8333, 0.1667, 0.1838], ["Ga", 0.0, 0.5, 0.2264], ["Ga", 0.1667, 0.8333, 0.2264], ["Ga", 0.0, 0.0, 0.2264], ["Ga", 0.1667, 0.3333, 0.2264], ["Ga", 0.3333, 0.6667, 0.2264], ["Ga", 0.3333, 0.1667, 0.2264], ["Ga", 0.5, 0.5, 0.2264], ["Ga", 0.6667, 0.8333, 0.2264], ["Ga", 0.5, 0.0, 0.2264], ["Ga", 0.6667, 0.3333, 0.2264], ["Ga", 0.8333, 0.6667, 0.2264], ["Ga", 0.8333, 0.1667, 0.2264], ["N", 0.1667, 0.6667, 0.2404], ["N", 0.3333, 1.0, 0.2404], ["N", 0.1667, 0.1667, 0.2404], ["N", 0.3333, 0.5, 0.2404], ["N", 0.5, 0.8333, 0.2404], ["N", 0.5, 0.3333, 0.2404], ["N", 0.6667, 0.6667, 0.2404], ["N", 0.8333, 1.0, 0.2404], ["N", 0.6667, 0.1667, 0.2404], ["N", 0.8333, 0.5, 0.2404], ["N", 0.0, 0.8333, 0.2404], ["N", 1.0, 0.3333, 0.2404], ["H", 0.3333, 1.0, 0.2626], ["H", 0.1667, 0.1667, 0.2626], ["H", 0.3333, 0.5, 0.2626], ["H", 0.5, 0.8333, 0.2626], ["H", 0.6667, 0.6667, 0.2626], ["H", 0.6667, 0.1667, 0.2626], ["H", 0.8333, 0.5, 0.2626], ["H", 0.0, 0.8333, 0.2626], ["H", 1.0, 0.3333, 0.2626], ["O", 0.927, 0.9961, 0.9109], ["O", 0.1038, 0.6829, 0.7111], ["Ti", 0.5115, 0.7272, 0.9007], ["O", 0.8148, 0.3941, 0.8676], ["N", 0.7795, 0.6155, 0.6538], ["Ti", 0.6458, 0.7235, 0.8287], ["Ti", 0.2143, 0.4086, 0.7283], ["O", 0.3936, 0.7995, 0.8972], ["O", 0.9653, 0.9521, 0.6503], ["O", 0.6102, 0.5319, 0.7047], ["Ti", 0.6706, 0.5347, 0.9376], ["N", 0.8863, 0.715, 0.7524], ["O", 0.63, 0.8906, 0.9214], ["O", 0.7807, 0.8532, 0.9691], ["Ti", 0.9649, 0.9679, 0.6881], ["Ti", 0.8384, 0.3072, 0.8362], ["Si", 0.3424, 0.305, 0.8238], ["Ti", 0.4109, 0.6382, 0.7702], ["O", 0.3495, 0.6425, 0.9617], ["O", 0.8896, 0.1735, 0.6451], ["N", 0.9765, 0.5107, 0.6539], ["O", 0.769, 0.2666, 0.9223], ["N", 0.7633, 0.8898, 0.8078], ["O", 0.0699, 0.0664, 0.9617], ["O", 0.6181, 0.9668, 0.7008], ["O", 0.992, 0.1412, 0.6969], ["Ti", 0.4842, 0.8148, 0.6719], ["O", 0.4274, 0.1033, 0.692], ["Ti", 0.7728, 0.8692, 0.9302], ["O", 0.461, 0.8107, 0.7504], ["O", 0.9084, 0.5795, 0.8071], ["O", 0.5041, 0.3873, 0.8131], ["Ti", 0.072, 0.851, 0.7503], ["O", 0.7765, 0.8265, 0.6975], ["Ti", 0.2232, 0.9191, 0.6923], ["O", 0.6251, 0.7955, 0.6496], ["O", 0.2899, 0.4133, 0.8346], ["O", 0.7077, 0.5739, 0.8481], ["O", 0.5356, 0.9975, 0.6527], ["O", 0.2317, 0.5666, 0.7947], ["O", 0.319, 0.4, 0.6944], ["Ti", 0.7907, 0.8026, 0.7716], ["O", 0.7964, 0.1256, 0.8372], ["Ti", 0.587, 0.2061, 0.932], ["Si", 0.3193, 0.4805, 0.6632], ["Ti", 0.0011, 0.6298, 0.9367], ["O", 0.6063, 0.6848, 0.7522], ["O", 0.1394, 0.7302, 0.7678], ["O", 0.2281, 0.9044, 0.8724], ["O", 0.2446, 0.5778, 0.7418], ["Ti", 0.2374, 0.7445, 0.8788], ["O", 0.2314, 0.3621, 0.9599], ["O", 0.5863, 0.7405, 0.8654], ["Ti", 0.1387, 0.6193, 0.677], ["Ti", 0.8462, 0.5321, 0.7399], ["O", 0.3384, 0.8152, 0.6957], ["O", 0.0243, 0.2858, 0.9194], ["O", 0.416, 0.2763, 0.7284], ["Ti", 0.0755, 0.1464, 0.9272], ["O", 0.2149, 0.1432, 0.9068], ["O", 0.0418, 0.8708, 0.7088], ["O", 0.6053, 0.4076, 0.9068], ["O", 0.8565, 0.6102, 0.9096], ["Ti", 0.2752, 0.765, 0.7368], ["Ti", 0.3554, 0.2306, 0.6852], ["Si", 0.1022, 0.1533, 0.7783], ["Ti", 0.6794, 0.2329, 0.7711], ["O", 0.9217, 0.4368, 0.7599], ["O", 0.8105, 0.2434, 0.6919], ["N", 0.4711, 0.6602, 0.8101], ["O", 0.5044, 0.5156, 0.961], ["O", 0.3794, 0.2367, 0.6478], ["O", 0.2473, 0.2168, 0.796], ["O", 0.7066, 0.6467, 0.7972], ["Ti", 0.0319, 0.5445, 0.7907], ["O", 0.6881, 0.3325, 0.6535], ["O", 0.9998, 0.4047, 0.8187], ["O", 0.8632, 0.1745, 0.9635], ["O", 0.1045, 0.6381, 0.9061], ["O", 0.3295, 0.1993, 0.8496], ["O", 0.1902, 0.0783, 0.6855], ["Ti", 0.6963, 0.4849, 0.8093], ["O", 0.0561, 0.991, 0.7689], ["O", 0.4655, 0.1334, 0.9012], ["O", 0.7412, 0.1157, 0.7821], ["N", 0.2747, 0.9433, 0.7348], ["Si", 0.8163, 0.0631, 0.8064], ["O", 0.7128, 0.3141, 0.8098], ["Ti", 0.5444, 0.4705, 0.7404], ["O", 0.9823, 0.1455, 0.799], ["Si", 0.3069, 0.5646, 0.8256], ["O", 0.176, 0.3516, 0.6488], ["O", 0.2551, 0.635, 0.8499], ["O", 0.9719, 0.4561, 0.9566], ["Si", 0.9099, 0.2951, 0.9393], ["O", 0.1159, 0.4465, 0.6966], ["O", 0.1193, 0.2513, 0.75], ["Ti", 0.6593, 0.6639, 0.6746], ["Ti", 0.4349, 0.1243, 0.7383], ["O", 0.3848, 0.5425, 0.9135], ["O", 0.5211, 0.0709, 0.9591], ["O", 0.4934, 0.138, 0.7759], ["Ti", 0.7474, 0.501, 0.8801], ["O", 0.3773, 0.4644, 0.7541], ["O", 0.6676, 0.6828, 0.918], ["O", 0.8297, 0.6237, 0.9612], ["O", 0.6281, 0.3533, 0.9599], ["Si", 0.3578, 0.5124, 0.9477], ["Ti", 0.638, 0.8426, 0.726], ["Ti", 0.975, 0.2705, 0.6762], ["O", 0.5104, 0.7016, 0.6979], ["Si", 0.8145, 0.4862, 0.6662], ["O", 0.4736, 0.5142, 0.6504], ["Ti", 0.3072, 0.0916, 0.8818], ["Ti", 0.6294, 0.1309, 0.688], ["N", 0.3131, 0.6327, 0.6551], ["O", 0.6215, 0.1787, 0.7293], ["O", 0.7906, 0.9395, 0.7478], ["O", 0.8208, 0.4864, 0.7014], ["O", 0.1755, 0.8154, 0.6559], ["O", 0.1163, 0.7693, 0.9597], ["N", 0.6733, 0.4328, 0.7604]]}, "definitions": "The barrier for holes is the channel's valence edge less the insulator's, and that for electrons is the insulator's conduction edge less the channel's. By our own rule, the glass's valence edge passes over one filled level for every 20 anions, which in oxides usually puts it 0.2 to 0.7 eV under the highest, and with nitrogen can put it further. Its conduction edge passes over up to as many empty levels that are spread over fewer than ten atoms.", "notes_on_the_results": {"known_limit": "Against 12 measured cases on GaN and SiC, ten of this method's conduction edges were within about 0.8 eV, as often high as low. MgO's was about 3 eV too low, and that of an oxide of Al and Ti 1.5 eV too high. So a change in the barrier for electrons between insulators was no better than predicting none. "}, "run_times": ["r²SCAN and HSE06 on the channel's crystal (4 atoms): 11 s on 16 vCPUs (Intel Xeon).", "melt, quench and vibrations of the glass with PET-MAD, 6 runs (102 atoms): 1,655 to 2,467 s each on 4 vCPUs (AMD EPYC).", "r²SCAN relaxation of the glass in the DFT code, 6 runs (102 atoms): 143 to 379 s each on 16 vCPUs (AMD EPYC, Intel Xeon).", "levels of the glass in the DFT code, once with HSE06 and twice with dielectric-dependent PBE0, 6 runs (102 atoms): 258 to 703 s each on 16 vCPUs (AMD EPYC, Intel Xeon).", "melt and quench of the insulator on the channel with PET-MAD, 10 runs (290 atoms): 901 to 2,071 s each on 16 vCPUs (AMD EPYC, Intel Xeon).", "r²SCAN relaxation of the stack in the DFT code, 10 runs (380 atoms): 364 to 764 s each on 16 vCPUs (AMD EPYC)."]}